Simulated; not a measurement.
{"formula": "Nd2O3", "space_group": "Ia-3", "property": "band gap under pressure", "method": {"name": "r²SCAN, from cells of slightly less and more volume with the shape and atoms relaxed, at 0 K", "program": "our DFT code", "known_error": "In our tests of r²SCAN on nine mostly stiff crystals without moments, the gap's dE/d ln V was on average 1.0 eV from the measured one and its dE/dP 7 meV per GPa, though a soft crystal's error per GPa can be many times that; none of those tests used our PAW files with 4f in the core."}, "notes": ["With 4f held in the core, the band edges are those of the other electrons, and the real crystal may have a 4f level between them.", "The remaining notes are on the crystal's structure and ground state.", "Nd is calculated as trivalent, with its 4f electrons held in the core, so their moment and levels are left out. Its PAW file is pslibrary's, regenerated with an added f projector that was set by agreement with VASP.", "The gap in r²SCAN is usually too narrow, but the 4f levels that are left out, above all Pr's and Tb's, can really lie inside a wide gap, and make the real one narrower still."], "structure": {"cell": {"a": 11.14}, "sites": [["Nd", "8a", 0, 0, 0], ["Nd", "24d", 0.2807, 0, 0.25], ["O", "48e", 0.1004, 0.1406, 0.6286]], "relaxed_in": "r²SCAN", "starting_structure": "a calculated one from the Materials Project"}, "values": {"gap_slope_with_pressure_meV_per_GPa": 24.5, "gap_slope_with_log_volume_eV": -3.26, "least_direct_gap_slope_with_log_volume_eV": -3.42, "hydrostatic_bulk_modulus_GPa": 133}, "measured": ["Measured on Nd2O3 (P-3m1): bulk modulus 136 GPa (powder, high-pressure equation of state).", "Measured on Nd2O3 (A-type hexagonal, P-3m1): bulk modulus 135.6 GPa (298 K, EDXRD)."], "ground_state": {"method": "r²SCAN", "program": "our DFT code", "energy_above_hull_meV_per_atom": 0, "band_gap_eV": 4.15, "magnetic_order_without_4f_moments": "none"}, "notes_on_the_results": {"notes": ["With 2% less and more volume (steps of 0.02 in ln V), and the shape and atoms relaxed, the pressure changes by +2.78 and −2.54 GPa, which is a bulk modulus of 133 GPa.", "The r²SCAN gap changes by +66 meV when squeezed and by −65 meV when stretched, so dE/d ln V is −3.26 eV and dE/dP is 24.5 meV per GPa.", "The least direct gap changes by +66 meV when squeezed and by −71 meV when stretched, so its dE/d ln V is −3.42 eV and its dE/dP is 25.7 meV per GPa."]}, "run_times": {"this_property": ["Our DFT code, r²SCAN relaxation in a fixed cell, 3 runs (40 atoms, 4×4×4 k-mesh): from 19 s (2 steps) to 32 s (4 steps) on 16 vCPUs (AMD EPYC), summing to 81 s.", "Our DFT code, r²SCAN single point with band energies, 3 runs (40 atoms, 3×3×3 k-mesh, bands at 19 k-points): 13 to 16 s each on 16 vCPUs (AMD EPYC), summing to 43 s.", "Together these used 33 vCPU-minutes."]}}